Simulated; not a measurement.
{"formula": "LaPdGe2", "space_group": "Cmcm", "property": "surface energy and work function", "of": {"face": "(0 1 0)", "terminations": ["half a plane of La, with Pd at 1.22 Å beneath it as cut", "half a plane of La, with Ge at 1.25 Å beneath it as cut"]}, "method": {"name": "r²SCAN on a slab", "program": "dft", "known_error": "In our r²SCAN tests, work functions were 0.2 eV too low on average and up to 0.7 (37 faces of 16 crystals), and five elements' mean surface energies within 21% of measurement; compounds' are untested."}, "notes": ["The surface stress is rough: in our test on one face of a metal, it went from 0.8 to 1.9 N/m with the mesh and the thickness.", "The cut leaves half of one plane on each side, and a face that ends in a whole plane can have very different values.", "The cut breaks 25.7 La–Ge (3.31 to 3.36 Å), 10.3 La–Pd (3.35 Å) and 5.1 Pd–Ge (2.47 Å) bonds per nm², for the two new faces together.", "The slab's two sides differ, so its energy and stress are their means, and any pair of numbers is in the order of the terminations.", "The slab is bare and stoichiometric. A learned potential (PET-OMat) chose its cut and starting positions, from which r²SCAN relaxed it, with its middle held. A reconstruction may have been missed, and no other thickness was tried."], "caution": "Some of these results are doubtful; see the notes after them.", "values": {"mean_surface_energy_J_per_m2": 1.4, "work_function_eV": [2.05, 2.58], "mean_tensile_surface_stress_averaged_over_directions_N_per_m": 1.0, "outer_atoms_move_out_from_slab_middle_A": [{"La": -0.39}, {"La": -0.37}]}, "structure": {"cell": {"a": 4.408, "b": 17.434, "c": 4.407}, "sites": [["La", "4c", 0, 0.1082, 0.25], ["Pd", "4c", 0, 0.3217, 0.25], ["Ge", "4c", 0, 0.4635, 0.25], ["Ge", "4c", 0, 0.7496, 0.25]], "relaxed_in": "r²SCAN", "starting_structure": "a calculated one from the Open Quantum Materials Database", "slab": {"atoms": 32, "thickness_A": 17.4, "surface_cell": {"a": 6.23, "b": 6.23, "gamma": 90.0}}}, "ground_state": {"method": "r²SCAN", "program": "dft", "energy_above_hull_meV_per_atom": 0, "magnetic_order": "none"}, "notes_on_the_results": {"notes": ["The final run, on a finer mesh than the relaxation's, leaves forces of up to 0.08 eV/Å, so the moves are rough.", "Another cut of this face gives 1.43 J/m², as the mean of its two sides.", "The remaining notes are on the crystal's structure and ground state.", "Learned potentials relaxed some other structures of this formula and put them higher, and DFT didn't calculate them, so one may still be lower."]}, "run_times": {"this_property": ["The learned potential PET-OMat, first guess at the structure, which DFT may not use (8 atoms): 8 s on 4 vCPUs (AMD EPYC).", "The learned potential PET-OMat, screening and relaxations of candidate slabs, 3 runs (at most 112 atoms): from 28 s (1 face) to 3.0 min (13 faces) on 16 vCPUs (Intel Xeon), summing to 4.0 min.", "r²SCAN relaxation in a fixed cell, 4 runs (cell with vacuum): from 29 s (16 atoms, 81 k-points, 5 steps) to 67 s (32 atoms, 24 k-points, 6 steps) on 16 vCPUs (AMD EPYC), summing to 3.3 min.", "r²SCAN single point, 8 runs: from 19 s (8 atoms, 1,365 k-points) to 60 s (24 atoms, 91 k-points, cell with vacuum) on 16 vCPUs (AMD EPYC), summing to 5.3 min.", "Together these used 3.4 vCPU-hours.", "These runs were for 4 cuts of its faces together."]}}